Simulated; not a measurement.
{"reaction": "[Fe(C₆H₄O₂)(H₂O)₄]⁺ + e⁻ ⇌ [Fe(C₆H₄O₂)(H₂O)₄]", "what": "Reduction of Fe(III) with 1 × catecholate, at a net charge of +1, to Fe(II), with no proton", "ligand": {"name": "catecholate", "as_a_neutral_molecule": "C₆H₆O₂", "SMILES_without_its_movable_protons,_and_with_its_donors_numbered": "[O-:1]c1ccccc1[O-:2]"}, "about": "An equilibrium in water at 25 °C and infinite dilution, of the sort that decides what wet etches, cleans and polishes dissolve and keep in solution. A complex here has one central atom, and is given in its lowest form found, with whatever number of bound waters that has. Ions and ligands are crossed to fill series, so many of these species would really precipitate, polymerise or react further, or form too slowly to be seen, and none of that is considered.", "series": ["Reduction of M(III) with 1 × catecholate, at a net charge of +1, to M(II), with no proton", "Reduction of Fe(III) with 1 × L, at a net charge of +1, to Fe(II), with no proton", "Reduction of Fe(III) with n × catecholate, at a net charge of +3 − 2n, to Fe(II), with no proton", "Reduction of Fe(III) with 1 × catecholate, at a net charge of q, to Fe(II), with no proton"], "method": {"solvent": "There are two models of the water, both inside a continuum. The fuller one gives each solute 12 explicit outer waters, beyond any that are bound to its centre. The other has no outer waters. The continuum has no hydrogen bonds, and hydrates small or highly charged ions too weakly, so without outer waters a reaction that neutralises charge is often too favourable by many powers of ten.", "structures": "The learned potential OrbMol-v2, with a cheap continuum and corrections from DFT, searched the number of bound waters, the donors, the protons' places, the shape and the conformation. The lowest forms were then relaxed in B3LYP-D4 by PySCF, in C-PCM water with SMD's radii, with def2-SVP on H to F, def2-TZVP on heavier atoms (less the main groups' f functions), and diffuse functions on N, chalcogens and halogens. They were ranked by their free energy in ωB97M-V, the main method, less 8 kJ/mol for each bound water, which is our estimate of its gain from outer waters. The lowest was given outer waters, as were any close second and any likely form with one or two more bound waters, which may last only among outer ones. The lowest of those was then taken, by that method and the potential's vibrations, or by DFT's own where those were in doubt. It's used in every method. The model with no outer waters uses the form from which that cluster was begun, which needn't be its own lowest. Except under its clusters, a species is described below as it is with no outer waters.", "outer_waters": "The learned potential searched about 250 arrangements of the outer waters on that form, and B3LYP-D4 relaxed the whole of the likeliest cluster in which the solute keeps its protons and ligands. Its vibrations are from one-sided differences of DFT's forces, less the potential's estimate of their anharmonic error. A solute X has the chemical potential of X(H₂O)₁₂, less that of (H₂O)₁₂ at a twelfth of the liquid's concentration. One minimum so stands for the liquid's many arrangements. Bound waters may come off as it relaxes, which leaves more than 12 outer ones, and those further ones are subtracted at water's own chemical potential. The solute's conformation isn't searched again among the waters, so it may keep an inner hydrogen bond that they would really open. A free ligand, or an ion with only water's ligands, usually has the mean of two or three independent searches. Any CCSD(T) value with outer waters is ωB97M-V's, plus what CCSD(T) changes in the reaction without them, in which each proton is for this counted as H₃O⁺ less H₂O. There is none if a species has another form among the waters.", "free_energies": "All methods share the terms for nuclear motion: a rigid rotor with B3LYP-D4's unscaled harmonic vibrations, from differences of its forces, with Grimme's free-rotor entropy for modes under about 100 cm⁻¹. Small imaginary wavenumbers, which waters' nearly free turns often give, count as real. The terms include the spin's multiplicity and the symmetry number, which for a complex and its clusters is that of its donors on the nearest ideal polyhedron, halved if it's chiral and its ligand isn't. A linear complex has the whole molecule's, if that is larger. Other forms, conformers and orbital degeneracy aren't counted. Solutes are at 1 mol/L, and water is the pure liquid.", "stand_ins": "So it searched again, with a closed-shell element standing in for the centre, for the forms of [Fe(C₆H₄O₂)(H₂O)₄]⁺. DFT relaxed both results with the real element, and the second was taken if it was clearly lower or a new form.", "energies": "Final energies are single points by PySCF, in the def2-TZVPD basis with density fitting, in SMD's continuum of water at 25 °C, with SMD18's radii for Br and I and at least 2 Å for each metal. Elements past Kr have def2's scalar-relativistic core potentials, and there is no other relativity, no spin–orbit coupling and no counterpoise correction. The second continuum is C-PCM, with 1.2 times the van der Waals radii (1.32 Å for H, and at least 2.4 Å for metals) and no surface tensions. The values in a vacuum are on the same structures. There most ions with two or more negative charges don't bind their last electrons, which only the basis holds in. Open shells are unrestricted. Several fillings of the centre's open shell were tried where its levels lie close.", "water": "With outer waters, a water molecule's chemical potential is the step from (H₂O)₁₂ to (H₂O)₁₃, by the means of about 16 searches of each. Without them, it's that of one molecule in the continuum, at 55.34 mol/L.", "protons": "With outer waters, the proton's chemical potential is calculated, as the step from (H₂O)₁₂ to H⁺(H₂O)₁₂. Without them it isn't calculated: its hydration free energy is −1112.5 kJ/mol, which Tissandier and colleagues derived from measurements (as given by Kelly, Cramer and Truhlar, J. Phys. Chem. B 111, 408).", "electrons": "The electron is at the standard hydrogen electrode, with H₂ gas at 1 bar calculated in the same method.", "properties": "Charges, spins and Wiberg's bond orders are of ωB97M-V's orbitals in SMD, in intrinsic atomic orbitals that are built on the free atoms' Hartree–Fock orbitals. The frontier levels are that calculation's too, where the lowest empty one is often a diffuse state, and the dipole is about the centre of mass.", "tests": "Of 464 species that were searched again with twice the starts, 13 came out over 14 kJ/mol lower with outer waters, which is 2.5 powers of ten in a constant, and 13 as much higher. The largest fall was 25 kJ/mol. Of 925 searches of outer waters on ions that had several, 1 ended over 25 kJ/mol above their middle one, or the lower of two. Such a stray is left out, but wouldn't be noticed in a complex with a ligand, which nearly always has only one. In 189 reactions with no outer waters, ωB97M-V/def2-QZVPPD was 2.9 kJ/mol from the main method on average (4.2% of their free energies' mean size). In 189 reactions with no outer waters, ωB97M-V by Psi4 was 0.9 kJ/mol from the main method on average (1.3% of their free energies' mean size).", "runs": "The runs below include those on rival forms, whose warnings needn't apply to the forms that are used."}, "doubts": ["Some of these results are doubtful; see the notes after them."], "results": [{"model": "with 12 outer waters", "equation": "[Fe(C₆H₄O₂)(H₂O)₄]⁺ + e⁻ ⇌ [Fe(C₆H₄O₂)(H₂O)₄]", "known_error": "Against 76 potentials that were measured, or follow from measured constants, ωB97M-V's values with 12 outer waters were 0.20 V off on average (34% of their mean size), with a mean error of +0.12. The other methods' average misses were: PBE0-D3(BJ) 0.19, r²SCAN-D4 0.31, CCSD(T) 0.08 (on 12). Between like-charged cases that differ only in the ion or the ligand, the 104 changes were off by 35% of their measured mean size, and 96% of the 83 of 0.2 V or more had the right sign. Within one oxidation state, the 46 changes were off by 14% of their measured mean size, and 100% of the 35 of 0.2 V or more had the right sign. The check of ωB97M-V, whose marks were 0.3 V, 50% and 85%, was passed. For the 4 with this case's charges, the mean error was +0.19. For the 5 with this ion, the mean error was +0.23, with a standard deviation of 0.18. Too few have this ligand to give an error for those.", "scatter": "Independent searches of one solute's outer waters scatter by about 6 kJ/mol, which here is a standard deviation of about 0.08 in the value.", "standard potential against the hydrogen electrode, in V": {"ωB97M-V": 0.57, "PBE0-D3(BJ)": 0.35, "r²SCAN-D4": -0.23}, "agreement": "The 3 methods differ in sign, and span 0.80, or 140% of ωB97M-V's value. They share the structures and the model of the water, whose errors aren't in that spread."}, {"model": "with no outer waters", "equation": "[Fe(C₆H₄O₂)(H₂O)₄]⁺ + e⁻ ⇌ [Fe(C₆H₄O₂)(H₂O)₄]", "known_error": "Against 76 potentials that were measured, or follow from measured constants, ωB97M-V's values with no outer waters were 0.47 V off on average (83% of their mean size), with a mean error of +0.43. The other methods' average misses were: PBE0-D3(BJ) 0.36, r²SCAN-D4 0.27, LC-ωPBE-D3(BJ) 0.44, CCSD(T) 0.29 (on 12). Between like-charged cases that differ only in the ion or the ligand, the 104 changes were off by 29% of their measured mean size, and 99% of the 83 of 0.2 V or more had the right sign. Within one oxidation state, the 46 changes were off by 18% of their measured mean size, and 100% of the 35 of 0.2 V or more had the right sign. The check of ωB97M-V, whose marks were 0.3 V, 50% and 85%, was missed. For the 4 with this case's charges, the mean error was +0.48. For the 5 with this ion, the mean error was +0.36, with a standard deviation of 0.45. Too few have this ligand to give an error for those.", "standard potential against the hydrogen electrode, in V": {"ωB97M-V": 0.26, "PBE0-D3(BJ)": -0.01, "r²SCAN-D4": -0.39, "LC-ωPBE-D3(BJ)": 0.11}, "agreement": "The 4 methods differ in sign, and span 0.65, or 250% of ωB97M-V's value. They share the structures and the model of the water, whose errors aren't in that spread.", "in_another_continuum": {"ωB97M-V in C-PCM": 0.16}}], "free_energy's_parts_kJ_per_mol, with H₂ as the reductant": {"ωB97M-V energy in a vacuum": 1060.0, "ωB97M-V SMD solvation": 51.7, "the protons' cited hydration": -1112.5, "B3LYP-D4 nuclear motion, with spin and symmetry": -24.1, "total with no outer waters": -24.9, "ωB97M-V change to the model with outer waters": -30.4, "total with 12 outer waters": -55.3}, "species": [{"species": "[Fe(C₆H₄O₂)(H₂O)₄]⁺", "spin": "sextet", "spins_tried": ["sextet"], "ωB97M-V_⟨S²⟩": 8.772, "coordination_number": 6, "shape": "octahedral", "opposite_each_other": ["H₂O and H₂O", "H₂O and phenolic O of C₆H₄O₂", "H₂O and phenolic O of C₆H₄O₂"], "bonds_to_the_centre": [{"donor": "phenolic O of C₆H₄O₂", "B3LYP-D4_lengths_Å": [2.036, 2.037], "ωB97M-V_bond_orders": [0.24, 0.24]}, {"donor": "H₂O", "B3LYP-D4_lengths_Å": [2.131, 2.157, 2.171, 2.177], "ωB97M-V_bond_orders": [0.16, 0.15, 0.15, 0.15]}], "ωB97M-V_charges_e": {"Fe": 1.46, "C₆H₄O₂": -0.81, "H₂O, on average": 0.09}, "ωB97M-V_spin_on_the_centre": 3.82, "most_positive_proton": {"on": "O", "ωB97M-V_charge_e": 0.436, "B3LYP-D4_bond_length_Å": 0.971}, "ωB97M-V_levels_eV": {"highest filled": -7.956, "lowest empty": -1.573}, "ωB97M-V_dipole_D": 11.04, "ωB97M-V_SMD_solvation_energy_kJ_per_mol": -313.6, "B3LYP-D4_zero_point_energy_kJ_per_mol": 481.6, "symmetry_number": 2, "searched": {"relaxations by the learned potential": 704, "constitutions ranked by DFT": 75, "forms that DFT began to relax": 19}, "other_forms": [{"form": "[Fe(C₆H₄O₂)(H₂O)₃]⁺", "spin": "sextet", "shape": "trigonal bipyramidal", "donors": {"phenolic O of C₆H₄O₂": 2, "H₂O": 3}, "free_energy_above_it_with_no_outer_waters_kJ_per_mol": {"ωB97M-V": 10.7, "PBE0-D3(BJ)": 14.6, "r²SCAN-D4": 31.7, "LC-ωPBE-D3(BJ)": 4.2}}], "B3LYP-D4_harmonic_wavenumbers_cm⁻¹": "35 58 59 88 94 111 115 118 123 129 140 143 172 210 216 224 253 298 307 318 331 340 364 365 404 451 479 502 514 534 537 546 554 581 606 765 775 795 875 888 974 1010 1024 1127 1145 1237 1333 1350 1358 1474 1493 1567 1575 1578 1579 1583 1617 3182 3188 3196 3203 3747 3748 3752 3754 3821 3824 3828 3831", "B3LYP-D4_atoms_Å": "Fe 0.000 0.000 0.000; O -0.969 -1.096 1.418; C -2.145 -1.498 1.037; C -3.012 -2.283 1.839; C -4.247 -2.662 1.343; C -4.663 -2.276 0.040; C -3.844 -1.510 -0.772; C -2.571 -1.102 -0.300; O -1.737 -0.383 -0.990; H -2.683 -2.574 2.840; H -4.917 -3.268 1.959; H -5.645 -2.591 -0.322; H -4.155 -1.208 -1.775; O 0.951 -1.723 -0.931; O -0.743 1.883 0.783; O 0.949 1.129 -1.538; O 1.675 0.213 1.343; H 0.546 -2.577 -0.709; H 1.901 -1.835 -0.765; H -1.686 2.054 0.626; H -0.282 2.698 0.524; H 0.573 1.997 -1.758; H 1.121 0.689 -2.386; H 1.700 -0.425 2.076; H 2.552 0.164 0.928", "its_clusters_with_outer_waters": [{"hydrogen_bonds_given_to_the_outer_waters": 8, "hydrogen_bonds_taken_from_them": 5, "ωB97M-V_charge_on_them_e": 0.28, "B3LYP-D4_bonds_to_the_centre_Å": {"phenolic O of C₆H₄O₂": [2.008, 2.02], "H₂O": [2.086, 2.119, 2.149, 2.191]}, "ωB97M-V_chemical_potential_less_that_with_no_outer_waters_kJ_per_mol": -14.3}], "the_first_cluster's_B3LYP-D4_atoms_Å": "Fe 0.000 0.000 0.000; O -0.944 -0.947 1.498; C -2.127 -1.421 1.171; C -2.963 -2.141 2.049; C -4.199 -2.593 1.600; C -4.624 -2.340 0.276; C -3.815 -1.634 -0.610; C -2.560 -1.169 -0.177; O -1.717 -0.496 -0.942; H -2.625 -2.329 3.071; H -4.851 -3.149 2.277; H -5.600 -2.704 -0.055; H -4.133 -1.435 -1.636; O 0.910 -1.909 -0.569; O -0.621 1.895 0.614; O 0.877 0.837 -1.738; O 1.728 0.354 1.227; H 1.300 -1.893 -1.470; H 1.616 -2.175 0.060; H -1.482 2.268 0.283; H 0.031 2.641 0.581; H 0.385 1.560 -2.220; H 1.124 0.152 -2.410; H 2.225 -0.486 1.395; H 2.346 0.972 0.762; O -2.835 1.450 -2.591; H -2.026 1.906 -2.909; H -2.484 0.704 -2.058; O 2.537 -2.174 1.652; H 1.915 -2.233 2.424; H 3.391 -2.524 1.947; O 1.361 4.017 3.276; H 1.232 3.060 3.494; H 2.221 4.251 3.657; O -2.805 3.128 -0.372; H -2.233 3.859 -0.689; H -2.957 2.574 -1.175; O 1.171 3.942 0.562; H 1.309 4.041 1.538; H 1.942 3.440 0.219; O 2.966 2.097 -0.439; H 2.385 1.683 -1.118; H 3.867 2.082 -0.793; O 0.574 -1.948 3.517; H 0.823 -1.163 4.033; H -0.050 -1.594 2.835; O -0.705 4.811 -1.216; H -0.636 5.748 -1.450; H 0.003 4.637 -0.548; O -0.427 2.792 -3.020; H -0.025 3.082 -3.852; H -0.495 3.598 -2.447; O -1.329 -1.709 -3.423; H -1.517 -1.263 -2.565; H -1.798 -1.177 -4.084; O 0.939 1.327 3.706; H -0.022 1.205 3.751; H 1.193 0.969 2.825; O 1.336 -1.350 -3.225; H 0.397 -1.542 -3.482; H 1.891 -1.533 -3.997"}, {"species": "[Fe(C₆H₄O₂)(H₂O)₄]", "spin": "quintet", "spins_tried": ["quintet"], "ωB97M-V_⟨S²⟩": 6.006, "coordination_number": 6, "shape": "octahedral", "opposite_each_other": ["H₂O and H₂O", "H₂O and phenolic O of C₆H₄O₂", "H₂O and phenolic O of C₆H₄O₂"], "bonds_to_the_centre": [{"donor": "phenolic O of C₆H₄O₂", "B3LYP-D4_lengths_Å": [2.048, 2.057], "ωB97M-V_bond_orders": [0.26, 0.25]}, {"donor": "H₂O", "B3LYP-D4_lengths_Å": [2.2, 2.218, 2.232, 2.249], "ωB97M-V_bond_orders": [0.14, 0.13, 0.13, 0.12]}], "ωB97M-V_charges_e": {"Fe": 1.39, "C₆H₄O₂": -1.69, "H₂O, on average": 0.07}, "ωB97M-V_spin_on_the_centre": 3.76, "most_positive_proton": {"on": "O", "ωB97M-V_charge_e": 0.43, "B3LYP-D4_bond_length_Å": 0.971}, "ωB97M-V_levels_eV": {"highest filled": -6.963, "lowest empty": 0.54}, "ωB97M-V_dipole_D": 19.39, "ωB97M-V_SMD_solvation_energy_kJ_per_mol": -261.9, "B3LYP-D4_zero_point_energy_kJ_per_mol": 476.2, "symmetry_number": 2, "searched": {"relaxations by the learned potential": 528, "constitutions ranked by DFT": 65, "forms that DFT began to relax": 16}, "other_forms": [{"form": "[Fe(C₆H₄O₂)(H₂O)₃]", "spin": "quintet", "shape": "trigonal bipyramidal", "donors": {"phenolic O of C₆H₄O₂": 2, "H₂O": 3}, "free_energy_above_it_with_no_outer_waters_kJ_per_mol": {"ωB97M-V": 4.3, "PBE0-D3(BJ)": 0.3, "r²SCAN-D4": 6.0, "LC-ωPBE-D3(BJ)": -1.7}}, {"form": "[Fe(C₆H₅O₂)(OH)(H₂O)₂]", "spin": "quintet", "shape": "trigonal bipyramidal", "donors": {"phenolic O of C₆H₅O₂": 1, "phenolic OH of C₆H₅O₂": 1, "OH": 1, "H₂O": 2}, "the_ligands'_movable_protons_are_on": {"phenolic O, bound to the centre": 1}, "free_energy_above_it_with_no_outer_waters_kJ_per_mol": {"ωB97M-V": 5.4, "PBE0-D3(BJ)": 4.7, "r²SCAN-D4": 10.9, "LC-ωPBE-D3(BJ)": -1.0}}], "B3LYP-D4_harmonic_wavenumbers_cm⁻¹": "30 48 59 70 84 90 100 113 115 118 123 127 145 178 198 204 248 253 257 299 314 326 345 347 366 449 470 473 482 494 499 512 585 596 613 747 758 797 857 871 926 967 1040 1103 1139 1229 1284 1286 1357 1467 1514 1576 1580 1581 1583 1603 1608 3149 3154 3165 3179 3756 3757 3758 3759 3831 3832 3834 3835", "B3LYP-D4_atoms_Å": "Fe 0.000 0.000 0.000; O 1.692 0.724 -0.898; C 1.648 0.616 -2.229; C 2.686 1.029 -3.078; C 2.579 0.891 -4.473; C 1.426 0.336 -5.033; C 0.374 -0.085 -4.200; C 0.460 0.042 -2.804; O -0.504 -0.341 -1.965; H 3.586 1.463 -2.630; H 3.402 1.220 -5.115; H 1.335 0.226 -6.118; H -0.534 -0.522 -4.630; O 0.695 0.440 2.060; O -1.848 -0.880 0.806; O -1.092 1.940 0.163; O 0.815 -2.048 0.445; H -1.735 -1.673 1.355; H 1.394 -0.149 2.387; H -2.059 1.895 0.089; H 0.499 -2.721 -0.180; H 1.034 1.339 2.203; H 1.783 -2.084 0.378; H -0.925 2.482 0.950; H -2.413 -0.286 1.327", "its_clusters_with_outer_waters": [{"hydrogen_bonds_given_to_the_outer_waters": 8, "hydrogen_bonds_taken_from_them": 5, "ωB97M-V_charge_on_them_e": 0.04, "B3LYP-D4_bonds_to_the_centre_Å": {"phenolic O of C₆H₄O₂": [2.085, 2.132], "H₂O": [2.151, 2.178, 2.212, 2.26]}, "ωB97M-V_chemical_potential_less_that_with_no_outer_waters_kJ_per_mol": -51.8}], "the_first_cluster's_B3LYP-D4_atoms_Å": "Fe 0.000 0.000 0.000; O 1.767 0.646 -0.899; C 1.745 0.539 -2.241; C 2.724 1.109 -3.068; C 2.640 0.980 -4.465; C 1.578 0.278 -5.040; C 0.592 -0.297 -4.222; C 0.656 -0.170 -2.829; O -0.256 -0.703 -1.996; H 3.551 1.654 -2.608; H 3.411 1.430 -5.096; H 1.510 0.173 -6.126; H -0.243 -0.850 -4.661; O 0.507 0.706 1.997; O -1.949 -0.582 0.700; O -0.954 1.998 -0.456; O 0.711 -1.932 0.811; H -2.193 -1.538 0.587; H 1.376 0.332 2.266; H -1.925 1.890 -0.577; H 0.859 -2.565 0.078; H 0.557 1.687 2.047; H 1.561 -1.790 1.282; H -0.808 2.607 0.296; H -2.655 -0.063 0.254; O -2.773 -0.626 -2.857; H -1.815 -0.663 -2.572; H -3.104 -1.535 -2.689; O -1.287 -4.628 -3.171; H -0.595 -4.176 -2.622; H -1.268 -5.555 -2.889; O 0.517 -3.213 -1.677; H 1.376 -3.260 -2.122; H 0.191 -2.277 -1.843; O 0.317 3.466 -2.508; H -0.171 2.929 -1.844; H 0.873 2.815 -2.969; O 2.790 -0.816 2.273; H 3.319 -1.103 3.031; H 3.428 -0.449 1.601; O 2.240 3.198 -0.295; H 2.077 2.225 -0.472; H 1.814 3.629 -1.060; O 4.920 2.898 0.216; H 5.111 3.299 1.076; H 3.984 3.144 0.019; O -3.441 -3.281 -2.246; H -4.276 -3.712 -2.483; H -2.720 -3.839 -2.643; O 4.162 0.174 0.197; H 3.286 0.329 -0.254; H 4.537 1.077 0.287; O -2.593 -3.178 0.356; H -3.293 -3.473 0.957; H -2.981 -3.254 -0.551; O -3.477 1.049 -0.904; H -3.347 0.451 -1.694; H -4.396 1.354 -0.921; O 0.326 3.391 1.595; H 1.088 3.479 0.965; H 0.329 4.181 2.155"}], "notes_on_the_results": {"doubts": ["[Fe(C₆H₄O₂)(H₂O)₄]⁺: Its C₆H₄O₂ has a spin population of 1.0 in ωB97M-V, and so is largely a radical. The centre's oxidation state is only formal.", "[Fe(C₆H₄O₂)(H₂O)₄]⁺: In a cluster with outer waters: Its C₆H₄O₂ has a spin population of 0.8 in ωB97M-V, and so is largely a radical. The centre's oxidation state is only formal."]}, "run_times": ["a search by a learned potential (OrbMol-v2, with a cheap continuum), with single points by B3LYP-D4 in C-PCM water in PySCF, 3 runs (3 to 31 atoms): 18 to 1,928 s each on 8 vCPUs (AMD EPYC, Intel Xeon).", "relaxation of the likeliest forms by B3LYP-D4 in C-PCM water, in PySCF, 5 runs (25 to 28 atoms): 818 to 3,711 s each on 16 vCPUs (AMD EPYC, Intel Xeon).", "a search by a learned potential (OrbMol-v2, with a cheap continuum), with single points and forces by B3LYP-D4 in C-PCM water in PySCF, 4 runs (28 to 31 atoms): 1,753 to 2,901 s each on 8 vCPUs (AMD EPYC, Intel Xeon).", "relaxation of the likeliest forms by B3LYP-D4 in C-PCM water, in PySCF, 2 runs (22 atoms): 278 to 595 s each on 8 vCPUs (AMD EPYC, Intel Xeon).", "a search by a learned potential (OrbMol-v2, with a cheap continuum and a closed-shell stand-in for the centre), with single points and forces by B3LYP-D4 in C-PCM water in PySCF (28 atoms): 1,517 s on 8 vCPUs (AMD EPYC).", "relaxation of the likeliest forms by B3LYP-D4 in C-PCM water, in PySCF (3 atoms): 17 s on 4 vCPUs (AMD EPYC).", "vibrations by B3LYP-D4 in C-PCM water, in PySCF, 2 runs (2 to 3 atoms): 5 to 7 s each on 4 vCPUs (AMD EPYC).", "def2-TZVPD single points in PySCF, in four functionals in SMD water, and in ωB97M-V also in C-PCM and a vacuum, 12 runs (2 to 25 atoms): 5 to 1,914 s each on 4 vCPUs (AMD EPYC, Intel Xeon).", "def2-TZVPD single points in PySCF, in four functionals in SMD water, and in ωB97M-V also in C-PCM and a vacuum, 3 runs (28 atoms): 979 to 1,308 s each on 8 vCPUs (AMD EPYC, Intel Xeon).", "vibrations by B3LYP-D4 in C-PCM water, in PySCF, 5 runs (22 to 25 atoms): 848 to 1,373 s each on 16 vCPUs (AMD EPYC, Intel Xeon).", "a search of outer waters by a learned potential (OrbMol-v2, with a cheap continuum), 2 runs (61 atoms): 1,144 to 1,534 s each on 32 vCPUs (AMD EPYC).", "relaxation with outer waters by B3LYP-D4 in C-PCM water, in PySCF, 2 runs (61 atoms): 1,847 to 6,634 s each on 32 vCPUs (AMD EPYC, Intel Xeon).", "vibrations with outer waters by B3LYP-D4 in C-PCM water, in PySCF, 10 runs (61 atoms): 1,822 to 3,027 s each on 32 vCPUs (AMD EPYC, Intel Xeon).", "def2-TZVPD single points in PySCF, in three functionals in SMD water, 2 runs (61 atoms): 1,580 to 2,118 s each on 32 vCPUs (AMD EPYC).", "relaxation by B3LYP-D4 in C-PCM water, in PySCF (2 atoms): 17 s on 4 vCPUs (AMD EPYC)."]}